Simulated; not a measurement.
{"formula": "Cs2Pb2TeS2", "space_group": "C2/m", "property": "orbital make-up of the electronic states", "method": {"name": "r²SCAN+rVV10, with Löwdin's projections of the states", "program": "our DFT code", "known_error": "In our tests on 61 crystals, our DFT code and VASP agreed within 0.05 eV on a centre and 1 point on a share nine times in ten, but another choice of orbitals often changes a share by 10 to 60% of itself, and typically moves a centre by 0.1 eV, or by 0.3 for an early metal's d and 0.7 for a metal's p."}, "notes": ["Our DFT code projects the states on free atoms' orbitals, made orthogonal by Löwdin's method, and our own script averages over energy, so counts and shares are approximate.", "A shell's centre is the mean energy of the middle 80% of its filled states, over all its element's atoms, and its marks are the means around their 10% and 90% points. Its count includes its share of the bonds, so a formally empty shell has one too.", "Energies are from the valence-band top, and states are counted down to −17 eV. A shell may have gaps between its marks, so its centre is a mean and needn't be a level. Weight in a distant band can pull a mark far out, and the centre too.", "The shares of the highest filled and the lowest empty state are means over any states that are degenerate with them. Those within 0.3 eV can differ, since a flatter band nearby can outweigh that state.", "The rest of the states lies in shells that aren't named, such as most elements' outer s, or in no orbital, as between the atoms. Most metals' empty p shells aren't projected on, so their neighbours' counts and shares take in part of that weight.", "The empty d shell of Cs isn't projected on, so the other atoms' shares take in part of that weight.", "These states are calculated without spin–orbit coupling, which would split Cs 5p, Pb 6p and Te 5p.", "The remaining notes are on the crystal's structure and ground state.", "Without spin–orbit coupling, the gap in r²SCAN+rVV10 of a compound of Pb, Bi or Po can be far wider than the real one, as it is in PbTe and Bi₂Te₃.", "With spin–orbit coupling a gap in r²SCAN+rVV10 is usually too narrow, so it needn't be nearer the real one than the gap without."], "structure": {"cell": {"a": 15.12, "b": 4.694, "c": 9.334, "beta": 119.41}, "sites": [["Cs", "4i", 0.4545, 0, 0.2667], ["Pb", "4i", 0.2149, 0, 0.3114], ["Te", "2a", 0, 0, 0], ["S", "4i", 0.1529, 0, 0.5312]], "relaxed_in": "r²SCAN+rVV10", "starting_structure": "a calculated one from the Alexandria database"}, "values": {"filled_shells": {"Cs 5p": {"electrons_per_atom": 6.0, "centre_eV": -8.81, "lower_mark_eV": -9.1, "upper_mark_eV": -8.4}, "Pb 6s": {"electrons_per_atom": 1.9, "centre_eV": -7.51, "lower_mark_eV": -10.5, "upper_mark_eV": -2.3}, "Pb 6p": {"electrons_per_atom": 1.7, "centre_eV": null, "lower_mark_eV": null, "upper_mark_eV": -1.1}, "Te 5s": {"electrons_per_atom": 1.8, "centre_eV": -9.7, "lower_mark_eV": -10.3, "upper_mark_eV": -7.3}, "Te 5p": {"electrons_per_atom": 4.9, "centre_eV": -0.9, "lower_mark_eV": -3.1, "upper_mark_eV": -0.2}, "S 3p": {"electrons_per_atom": 4.8, "centre_eV": -2.27, "lower_mark_eV": -4.4, "upper_mark_eV": -0.9}}, "shares_within_0.3_eV_of_the_valence_band_top_percent": {"Te 5p": 53, "S 3p": 27, "Pb 6s": 10, "Pb 6p": 7, "the rest": 4}, "shares_within_0.3_eV_of_the_conduction_band_bottom_percent": {"Pb 6p": 64, "S 3p": 5, "Te 5s": 4, "Pb 6s": 1, "Te 5p": 1, "the rest": 24}, "shares_of_the_highest_filled_state_percent": {"Te 5p": 43, "S 3p": 33, "Pb 6s": 15, "Pb 6p": 6, "the rest": 3}, "shares_of_the_lowest_empty_state_percent": {"Pb 6p": 73, "Te 5s": 5, "S 3p": 4, "the rest": 17}}, "ground_state": {"method": "r²SCAN+rVV10", "program": "our DFT code", "energy_above_hull_meV_per_atom": 96, "magnetic_order": "none"}, "notes_on_the_results": {"notes": ["Part of Pb 6p lies far down, among the s bands, which pull its lower mark down to −11.2 eV, and can pull its centre too, which comes out at −3.43 eV, so neither is given as a value.", "The highest energy at which Cs 5p holds most of the states is −8.29 eV, with no empty range between that and the next filled states."]}, "run_times": {"this_property": ["Our DFT code, r²SCAN+rVV10 single point with density of states (7 atoms, 6×6×6 k-mesh, 13×13×13 k-mesh for the density of states): 80 s on 16 vCPUs (Intel Xeon)."]}}